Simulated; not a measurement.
{"formula": "Ni12Al3Sn", "space_group": "P4/mmm", "property": "plasma frequency and Fermi velocity", "method": {"name": "r²SCAN", "program": "The DFT code and BoltzTraP2 26.3.1", "known_error": "In our tests on 28 metals, its plasma frequencies missed the measured ones by 13% in the median and were mostly too high, most of all in the magnets Fe and FeSn, at 1.7 and 2.6 times the measured."}, "notes": ["BoltzTraP2 interpolated the bands from 735 irreducible k-points. The sums over the Fermi surface are at 300 K, without spin–orbit coupling. The plasma frequency is Drude's, unscreened. All electrons are taken to have one mean free path λ, which isn't calculated. Correlations that make electrons heavier are left out.", "These are the figures of the magnetic order that is given, and can change much with that order."], "caution": "The crystal's structure or ground state is in some doubt; see the notes after the results.", "structure": {"cell": {"a": 3.578, "c": 14.209}, "sites": [["Ni", "1a", 0, 0, 0], ["Ni", "1b", 0, 0, 0.5], ["Ni", "2g", 0, 0, 0.2443], ["Ni", "4i", 0, 0.5, 0.1219], ["Ni", "4i", 0, 0.5, 0.365], ["Al", "1c", 0.5, 0.5, 0], ["Al", "2h", 0.5, 0.5, 0.2435], ["Sn", "1d", 0.5, 0.5, 0.5]], "relaxed_in": "r²SCAN", "starting_structure": "a calculated one, made by putting other elements into a structure from the Materials Project or the Crystallography Open Database and relaxing it with the learned potential PET-OMat"}, "values": {"plasma_frequency_eV": 3.32, "rms_fermi_velocity_1e5_m_per_s": 3.01, "resistivity_times_mean_free_path_1e-16_ohm_m2": 16.6, "lowest_plasma_frequency_eV": 2.94, "highest_plasma_frequency_eV": 3.49, "resistivity_times_mean_free_path_along_best_axis_1e-16_ohm_m2": 14.8, "resistivity_times_mean_free_path_along_worst_axis_1e-16_ohm_m2": 21.8, "spin_polarisation_of_current_percent": 16}, "ground_state": {"method": "r²SCAN", "program": "dft", "energy_above_hull_meV_per_atom": 10, "magnetic_order": "ferromagnetic", "kind_of_order_is_decided_in_this_method": false}, "notes_on_the_results": {"notes": ["The plasma frequency is 3.49 eV in the ab plane and 2.94 along c, with a root mean square of 3.32.", "The resistivity times λ is 14.8 × 10⁻¹⁶ Ω m² in the ab plane and 21.8 along c, with a harmonic mean of 16.6.", "The mean plasma frequency is 2.52 eV for the majority spin and 2.15 eV for the minority spin, which add in squares. In these sums the two spins have 0.11 and 0.42 states per eV and atom, with root-mean-square velocities of 5.10 and 2.18 × 10⁵ m/s. With one relaxation time, the current's spin polarisation is 16%, in favour of the majority spin.", "The remaining notes are on the crystal's structure and ground state.", "The magnetic order is undecided, since the lowest states are too close to rank with confidence. DFT often gives a metal weak moments that the real one lacks, so this one's may not be real."]}, "run_times": {"this_property": ["r²SCAN single point with band energies, 12 runs (16 atoms, 1,352 k-points, spin-polarised): from 47 s (bands at 56 k-points) to 70 s (bands at 160 k-points) on 16 vCPUs (AMD EPYC), summing to 12 min.", "BoltzTraP2, band interpolation and Boltzmann transport, 4 runs (16 atoms, 29 bands): from 5 s (56 irreducible k-points) to 14 s (735 irreducible k-points) on 4 vCPUs (AMD EPYC), summing to 32 s.", "Together these used 3.2 vCPU-hours."]}}